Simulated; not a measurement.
{"formula": "HgSe", "space_group": "F-43m", "property": "a calculation that gave no result", "of": {"calculation": "the study of a defect", "settings": {"put": "vacancy", "on": "Se", "light": true}}, "method": {"name": "the study of a defect, for the crystal as relaxed in r²SCAN+rVV10", "program": "dft"}, "notes": ["The remaining notes are on the crystal's structure and ground state.", "A real form can lie above another if it is made at high pressure or temperature. DFT can also misrank two forms, as r²SCAN puts rutile above anatase, and hcp Co above bcc."], "caution": "The crystal's structure or ground state is in some doubt; see the notes after the results.", "structure": {"cell": {"a": 6.145}, "sites": [["Hg", "4a", 0, 0, 0], ["Se", "4c", 0.25, 0.25, 0.25]], "relaxed_in": "r²SCAN+rVV10", "starting_structure": "a measured one from the Crystallography Open Database"}, "ground_state": {"method": "r²SCAN+rVV10", "program": "dft", "energy_above_hull_meV_per_atom": 24, "magnetic_order": "none"}, "notes_on_the_results": {"notes": ["The crystal has no gap in HSE06, so its defects have no levels.", "The remaining notes are on the crystal's structure and ground state.", "The crystal lies 24 meV per atom above another structure of this formula, one from the Materials Project in space group P3_221.", "The ground state's bands, in r²SCAN+rVV10, touch or overlap only slightly, and that functional can close a real gap."]}, "run_times": {"this_calculation": ["r²SCAN single point, 2 runs (2 atoms): 5 s (6×6×6 k-mesh) and 7 s (15×15×15 k-mesh) on 4 vCPUs (AMD EPYC).", "r²SCAN single point with band energies, 3 runs (2 atoms, 9×9×9 k-mesh): from 5 s (bands at 2 k-points) to 9 s (bands at 413 k-points) on 4 vCPUs (AMD EPYC), summing to 20 s.", "HSE06 single point (2 atoms, 6×6×6 k-mesh): 6 s on 16 vCPUs (AMD EPYC).", "Together these used 3.7 vCPU-minutes."]}}